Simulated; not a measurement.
{"material": "amorphous Ge₃₄Se₅₀Te₁₆", "nominal_atomic_percent": {"Ge": 34.0, "Se": 50.0, "Te": 16.0}, "how_its_cells_were_made": "A learned potential (a NEP) cooled 6 melts of about 100 atoms (starting temperature 1200 K) at 0.7 K/ps, under 0.3 GPa, and another, PET-MAD, annealed them. VASP, in r²SCAN+rVV10 without spin, then relaxed each glass's atoms and volume at 0 K. The melts were cooled under a load, which was chosen to bring six trial glasses near their measured densities. So fast a quench leaves more disorder than a real glass has, and the composition may really crystallise or unmix.", "cell": "Number 2 of 6. One cell's values scatter about the glass's.", "atoms_in_the_cell": {"Ge": 34, "Se": 50, "Te": 16}, "structure": {"method": "A learned potential's quench, last relaxed in r²SCAN+rVV10 by our DFT code.", "cubic_cell_side_angstrom": 14.443, "positions_angstrom": {"Ge": [[7.78, 5.08, 3.45], [5.47, 11.65, 3.39], [9.75, 5.04, 7.3], [9.8, 7.14, 10.46], [6.32, 7.94, 11.16], [3.47, 9.07, 13.05], [9.95, 7.22, 4.05], [8.96, 1.93, 13.88], [3.22, 13.6, 9.27], [7.4, 6.22, 7.49], [4.14, 2.18, 11.64], [7.31, 13.08, 6.43], [13.57, 0.03, 2.35], [2.3, 1.7, 0.17], [2.83, 3.77, 3.08], [3.04, 9.05, 3.83], [9.67, 1.34, 7.13], [9.61, 10.31, 1.68], [7.79, 13.65, 1.47], [1.92, 10.5, 8.75], [10.67, 8.71, 7.44], [12.91, 10.23, 10.0], [4.98, 3.47, 5.36], [10.29, 12.43, 8.44], [0.18, 13.83, 10.96], [13.34, 1.22, 13.47], [5.61, 10.05, 1.48], [13.74, 3.73, 9.41], [5.89, 2.6, 1.16], [9.18, 8.98, 13.27], [5.91, 1.56, 8.2], [0.36, 7.55, 12.2], [2.95, 9.17, 10.6], [8.04, 5.14, 13.52]], "Se": [[10.61, 7.11, 12.9], [2.39, 12.58, 11.2], [14.39, 13.58, 13.45], [3.98, 5.39, 4.39], [5.38, 0.05, 6.46], [11.1, 9.08, 3.15], [10.62, 3.17, 5.97], [7.83, 9.77, 11.49], [11.98, 1.63, 11.66], [5.26, 0.36, 10.22], [12.33, 8.11, 9.1], [1.97, 6.99, 10.53], [10.16, 3.93, 13.79], [9.22, 12.28, 2.86], [8.36, 8.5, 7.87], [7.9, 12.52, 8.66], [11.29, 6.81, 6.04], [10.1, 5.2, 2.85], [4.67, 3.54, 7.76], [5.77, 13.89, 2.75], [12.77, 0.47, 4.55], [3.11, 11.44, 3.68], [6.68, 11.03, 5.39], [14.22, 11.52, 8.51], [7.63, 7.22, 4.58], [1.63, 8.08, 14.18], [6.8, 2.82, 13.2], [0.51, 4.19, 2.87], [14.0, 9.85, 12.05], [8.69, 1.41, 1.76], [4.62, 8.07, 2.33], [8.14, 2.2, 8.75], [5.05, 9.02, 9.47], [3.52, 11.89, 7.65], [3.58, 1.85, 4.27], [1.46, 8.78, 7.12], [6.55, 5.07, 1.47], [4.4, 11.01, 14.08], [11.34, 0.14, 8.32], [0.65, 2.93, 13.42], [3.95, 0.52, 13.48], [7.32, 3.26, 4.9], [1.93, 0.85, 8.29], [8.97, 14.36, 5.35], [5.13, 7.34, 13.11], [12.25, 1.52, 1.11], [3.52, 3.77, 0.75], [7.79, 8.85, 1.01], [11.01, 11.57, 10.55], [10.65, 10.7, 14.07]], "Te": [[7.39, 13.08, 13.49], [14.28, 11.17, 4.54], [14.29, 3.06, 6.8], [13.21, 5.6, 12.38], [3.77, 8.3, 6.22], [1.48, 1.91, 10.64], [0.33, 13.75, 5.54], [1.75, 0.3, 2.29], [7.33, 5.68, 10.37], [11.11, 11.05, 6.39], [0.3, 5.99, 4.67], [0.6, 8.27, 3.14], [10.96, 4.77, 9.55], [9.88, 14.4, 12.51], [13.5, 11.86, 1.95], [0.96, 5.27, 8.04]]}}, "density": {"method": "The volume that VASP's r²SCAN+rVV10 gave after the learned potential's quench.", "known_error": "It was about 4% under the measured density in 32 chalcogenide glasses and films.", "g_per_cm3": 4.66}, "thermal_conductivity": {"method": "Calculated by the harmonic theory of Allen and Feldman, in r²SCAN+rVV10 without spin, by our plane-wave PAW DFT code. That relaxed the cell's atoms again at its volume, to 0.003 eV/Å, and found its force constants by perturbation theory, at 300 eV and Γ. They were interpolated to 4×4×4 wavevectors, with the long-ranged forces of the Born charges. A mode's diffusivity sums its couplings to the others by the heat flux, and we gave that sum's delta function a Gaussian's standard deviation of 0.38 meV, which is four spacings of the lower half of the modes. The modes have Bose–Einstein statistics, and the structure is frozen at every temperature. Anharmonicity, the long free paths of sound waves, any electrons' heat and a film's interfaces are left out.", "known_error": "It usually reads low, and it failed its check on changes. For about 35 chalcogenide glasses and films at room temperature, it gave a median of about 0.75 of the measured value, and 0.6 to 1.15 for eight in ten. Most bulk selenides read about 0.7, as did Ge₂Sb₂Te₅, the best-measured film, while one laboratory's films and two Te-rich glasses mostly read high. It followed the changes among bulk Ge–Ga–Se glasses, but among like tellurides it did worse than assuming none. Other temperatures are unchecked, and many such glasses soften or crystallise below 600 K.", "at_300_k_w_per_m_k": 0.15, "along_x_y_and_z_at_300_k_w_per_m_k": [0.155, 0.144, 0.15], "by_temperature_w_per_m_k": {"100 K": 0.134, "150 K": 0.143, "200 K": 0.147, "250 K": 0.149, "300 K": 0.15, "400 K": 0.151, "500 K": 0.151, "600 K": 0.152}}, "dielectric_response": {"method": "Perturbation theory in r²SCAN+rVV10 by our DFT code, on one shifted k-point, with the ions' part from the harmonic modes at Γ. One soft mode can dominate that part in a cell.", "known_error": "These weren't checked against measurements, and defect levels in a quenched cell's gap can inflate them. In 99 chalcogenide cells the electronic constant was a median 6% above that of a method in VASP, and the static one 9%. In this cell, the program warned that the k-points may be too few for this response.", "electronic_dielectric_constant": 9.95, "static_dielectric_constant": 24.3, "mean_born_charges_e": {"Ge": 2.37, "Se": -1.42, "Te": -0.61}}, "run_times": ["r²SCAN+rVV10 relaxation, perturbation theory with a field and Allen–Feldman sums in our DFT code (100 atoms): 1,022 s on 16 vCPUs (AMD EPYC)."]}